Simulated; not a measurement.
{"formula": "BaSi6N8", "space_group": "Imm2", "property": "spontaneous polarisation and its reversal", "method": {"name": "r²SCAN, by the Berry phase along a path from a relaxed non-polar structure, at 0 K", "program": "The DFT code, with our own scripts for that structure, the path, the branch and the barrier", "known_error": "No measurement tests this route's polarisation, but those of 22 ferroelectric phases were typically 28% from the measured ones in our tests."}, "notes": ["The polarisation by this route is the change from the reference, a non-polar structure halfway to the reversed crystal, on the one branch that the Berry phase follows over 7 points of a path from there to the crystal, which are interpolated and not relaxed. It is the charge that this route carries, and one that moves other atoms, or turns whole molecules, can give another size or the opposite sign.", "The reference was relaxed with its symmetry held, and is given with its own axes, origin and order of sites.", "The shifts of the crystal's sites run from the reference to the crystal, and are measured from the mean of the N atoms.", "The reference is the top of the path. Another route could be easier.", "The ideal field comes from the path's steepest slope of the energy against the polarisation, with the whole crystal turning over at once. Real crystals switch at far lower fields, by moving the walls between domains, if they don't break down first.", "The remaining notes are on the crystal's structure and ground state.", "The gap in r²SCAN is typically 20 to 30% too narrow, by our tests."], "caution": "Some of these results are doubtful; see the notes after them.", "structure": {"cell": {"a": 7.938, "b": 9.357, "c": 4.841}, "sites": [["Ba", "2a", 0, 0, 0], ["Si", "4d", 0, 0.3715, 0.4835], ["Si", "8e", 0.2011, 0.3391, 0.9884], ["N", "4c", 0.2154, 0, 0.5445], ["N", "4d", 0, 0.3176, 0.1386], ["N", "8e", 0.1794, 0.2982, 0.6371]], "relaxed_in": "r²SCAN", "starting_structure": "a calculated one from the Materials Project"}, "values": {"spontaneous_polarisation_μC_per_cm2": null, "switching_barrier_upper_bound_meV_per_atom": 420, "polar_well_depth_upper_bound_meV_per_atom": null, "ideal_switching_field_upper_bound_MV_per_cm": 79.1, "polarisation_by_this_route_μC_per_cm2": 134, "its_components_along_the_axes_μC_per_cm2": {"c": -134}, "quanta_between_branches_μC_per_cm2": {"c": 43.1}, "shifts_along_the_polarisation_Å": {"Ba": 0.55, "Si1": 0.63, "Si2": 0.61, "N1": 0.34, "N2": -0.12, "N3": -0.11}, "reference_band_gap_eV": 3.42, "reference_energy_above_the_crystal_meV_per_atom": 420, "reference_structure": {"space_group": "Immm", "cell": {"a": 4.102, "b": 8.479, "c": 9.68}, "sites": [["Ba", "2a", 0, 0, 0], ["Si", "4j", 0.5, 0, 0.3771], ["Si", "8l", 0, 0.2056, 0.3447], ["N", "4h", 0, 0.291, 0.5], ["N", "4i", 0, 0, 0.3402], ["N", "8l", 0, 0.3114, 0.1909]]}}, "ground_state": {"method": "r²SCAN", "program": "dft", "energy_above_hull_meV_per_atom": 0, "magnetic_order": "none"}, "notes_on_the_results": {"notes": ["The polarisation is given as this route's and not as the crystal's, since a path with a barrier of over 300 meV per atom doesn't show that a field could reverse the crystal.", "The path has a gap at every point that was calculated.", "The reference lies so high that it says little of how firmly the crystal is polar, and no depth is given for the polar well."]}, "run_times": {"this_property": ["r²SCAN relaxation, 2 runs (15 atoms): 12 s (72 k-points, 2 steps) and 34 s (45 k-points, 14 steps) on 4 vCPUs.", "r²SCAN single point (15 atoms, 288 k-points): 26 s on 4 vCPUs (Intel Xeon).", "r²SCAN single point with band energies (15 atoms, 72 k-points, bands at 101 k-points): 5 s on 16 vCPUs (Intel Xeon).", "r²SCAN single point with band energies, 3 runs (15 atoms, 72 k-points): from 4 s to 15 s (both of those: bands at 7 k-points) on 4 vCPUs, summing to 26 s.", "r²SCAN single point with Berry-phase polarisation, 7 runs (15 atoms, 6×6×6 k-mesh): 22 to 68 s each on 4 vCPUs, summing to 4.7 min.", "Together these used 26 vCPU-minutes."]}}